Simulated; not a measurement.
{"material": "amorphous Ta₆₄Zr₂₀Ti₁₆ oxide", "nominal_atomic_percent": {"O": 69.88, "Ta": 19.28, "Ti": 4.82, "Zr": 6.02}, "how_its_cells_were_made": "The learned potential PET-MAD-S 1.6 cooled 6 melts of about 102 atoms (starting temperature 3900 to 4500 K) at 86 to 99 K/ps, with its pressure corrected to DFT's, to 45% of their starting temperature, and then to 300 K in a few ps. VASP, in r²SCAN+rVV10 without spin, then relaxed each glass's atoms and volume at 0 K. Springs kept the hot anions from pairing. So fast a quench leaves more disorder than a real glass has, and the composition may really crystallise or unmix.", "cells": 6, "density": {"method": "The volume that VASP's r²SCAN+rVV10 gave after the learned potential's quench.", "known_error": "It was 4% from the measured density (root mean square) in 45 oxide glasses and dense films.", "g_per_cm3": 6.84}, "thermal_conductivity": {"method": "Calculated by the harmonic theory of Allen and Feldman, in r²SCAN+rVV10 without spin, by our plane-wave PAW DFT code. That relaxed each cell's atoms again at its volume, to 0.003 eV/Å, and found its force constants by perturbation theory, at 500 eV and Γ. They were interpolated to 4×4×4 wavevectors, with the long-ranged forces of the Born charges. A mode's diffusivity sums its couplings to the others by the heat flux, and we gave that sum's delta function a Gaussian's standard deviation of 1.1 to 1.2 meV, which is four spacings of the lower half of the modes. The modes have Bose–Einstein statistics, and the structure is frozen at every temperature. Anharmonicity, the long free paths of sound waves, any electrons' heat and a film's interfaces are left out.", "known_error": "It usually reads low, and it failed its check on films. For about 55 bulk oxide glasses at room temperature, it gave a median 0.8 of the measured value, and 0.65 to 1.1 for eight in ten. About a quarter of those were measured as diffusivities, which we multiplied by our own heat capacities. For 19 oxide and nitride films the median was 0.8 too, but that range was 0.5 to 1.6, and it predicted the changes between one laboratory's films no better than assuming none. In–Zn and In–Ga–Zn oxides read 0.45 to 0.75, and no oxide of Hf or Zr could be checked. Other temperatures are nearly unchecked, and the cold values can be much lower still, as Si₃N₄'s was at 100 K.", "numerical_tests": "In tests on three to fourteen oxide cells each, other k-points, a higher cutoff or HSE06 moved the value at 300 K by under 2%. Twice the atoms moved Al₂O₃'s by 2%, and SiO₂'s by −1 ± 8%. VASP's force constants, with our own sum, agreed within 3% in two cells.", "at_300_k_w_per_m_k": 0.767, "its_standard_error_over_the_cells": 0.01, "by_cell_at_300_k_w_per_m_k": {"1": 0.73, "2": 0.774, "3": 0.826, "4": 0.788, "5": 0.732, "6": 0.752}, "thermal_diffusivity_at_300_k_mm2_per_s": 0.329, "by_temperature_w_per_m_k": {"100 K": 0.377, "150 K": 0.522, "200 K": 0.63, "250 K": 0.709, "300 K": 0.767, "400 K": 0.844, "500 K": 0.888, "600 K": 0.916}}, "minimum_thermal_conductivity": {"method": "Cahill and Pohl's formula, for comparison, with the speeds of sound from Voigt's averages of VASP's r²SCAN+rVV10 elastic constants. For those a learned potential proposed how the ions follow a strain.", "known_error": "For about 75 oxides and nitrides, the value at 300 K was a median 1.0 times the measured one, and 0.7 to 1.6 for eight in ten. Such cells' Young's moduli average about a fifth under the measured ones, so the speeds are probably a tenth low.", "longitudinal_and_transverse_speeds_km_per_s": [4.61, 2.47], "at_300_k_w_per_m_k": 0.87, "at_high_temperature_w_per_m_k": 0.96}, "thermodynamics": {"method": "Our harmonic sums over the same r²SCAN+rVV10 modes of our DFT code, at constant volume.", "known_error": "They weren't checked against measurements. They leave out anharmonicity, expansion, the glass transition and the configurational entropy.", "heat_capacity_j_per_g_k": {"100 K": 0.141, "150 K": 0.212, "200 K": 0.268, "250 K": 0.31, "300 K": 0.341, "400 K": 0.383, "500 K": 0.407, "600 K": 0.422}, "vibrational_entropy_at_300_k_j_per_k_and_mole_of_atoms": 19.5, "zero_point_energy_mev_per_atom": 71.9}, "vibrations": {"method": "Our sums over the same harmonic r²SCAN+rVV10 modes and Allen–Feldman diffusivities of our DFT code, with the cells pooled. A participation ratio is 1 where all atoms share a mode's energy equally.", "known_error": "They weren't checked against measurements. In four cells of various glasses, VASP's wavenumbers agreed within about 5 cm⁻¹ (root mean square). So small a cell describes the lowest band poorly, and overstates a localised mode's participation ratio.", "columns": ["per cent of the modes", "their mean diffusivity in mm²/s", "per cent of the conductivity at 300 K", "their mean participation ratio at Γ", "per cent of the infrared intensity at Γ, by the Born charges of every cell"], "by_wavenumber_per_cm": {"0 to 100": [9.3, 0.537, 20.5, 0.23, 0.6], "100 to 200": [17.3, 0.361, 24.6, 0.35, 5.0], "200 to 300": [16.6, 0.304, 18.5, 0.4, 13.3], "300 to 400": [14.4, 0.291, 13.8, 0.37, 16.9], "400 to 500": [12.9, 0.25, 9.2, 0.32, 15.3], "500 to 600": [9.0, 0.228, 4.9, 0.23, 16.5], "600 to 700": [8.4, 0.245, 4.0, 0.23, 18.4], "700 to 800": [4.3, 0.293, 1.9, 0.22, 7.9], "800 to 900": [4.7, 0.346, 2.0, 0.2, 4.2], "900 to 1000": [2.9, 0.186, 0.5, 0.1, 1.8], "1000 to 1100": [0.2, 0.014, 0.0, 0.05, 0.1]}}, "dielectric_response": {"method": "Perturbation theory in r²SCAN+rVV10 by our DFT code, on a shifted 2×2×2 mesh, with the ions' part from the harmonic modes at Γ. One soft mode can dominate that part in a cell, so these are medians over every cell.", "known_error": "These weren't themselves checked against measurements. In 356 oxide cells both constants were a median 2% above those of a method in VASP, whose static constant erred by about 25% against measured oxides. That one was 1.6 to 1.8 times too high for five of nine films with much La or Zr, and only 0.4 to 0.6 of the four highest measured constants, those of Nb₂O₅, SrTa₂O₆, LaLuO₃ and a bismuth borate.", "electronic_dielectric_constant": 4.54, "static_dielectric_constant": 21.1, "mean_born_charges_e": {"O": -2.54, "Ta": 6.19, "Ti": 4.98, "Zr": 5.53}}, "run_times": ["r²SCAN+rVV10 relaxation, perturbation theory with a field and Allen–Feldman sums in our DFT code, 6 runs (96 to 103 atoms): 538 to 733 s each on 16 vCPUs (AMD EPYC)."]}